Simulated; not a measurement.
{"what": "The passage of one Ta atom through monolayer h-BN with no defect, at 6% biaxial tension.", "series": ["Metals through monolayer h-BN with no defect, at 6% biaxial tension (the metal changes)", "Ta through monolayer h-BN with no defect, under biaxial tension (the strain changes)"], "method": "Plane-wave PAW DFT in our DFT code, with a smooth cutoff about 510 eV, Gaussian smearing of 0.01 eV, a dipole correction and a search for lower electronic states at each minimum and top. Structures, and every value that names no other method, are from r²SCAN+rVV10 on Γ alone, at its own lattice constant. The values of HSE06+rVV10, rev-vdW-DF2, RPBE are single points at those structures, and not their own minima or saddles. HSE06's rVV10 has our DFT code's own fitted damping. RPBE has no dispersion. The periodic cell is neutral, with one guest, and the sheet free-standing, with no substrate, metal film or field. Energies are static, with no zero-point or thermal terms, and with collinear spin and no spin–orbit coupling.", "search": "The learned potential PET-MAD-S 1.6 proposed the structures: it dropped the atom on up to ten spots of each face (or of one, where they're alike) and put it at 16 random places in the sheet, all within 2.3 Å of the cell's middle, and relaxed 2 ways through, of which 2 had their minima relaxed in DFT. The minima and tops given here were then relaxed in r²SCAN+rVV10, with every atom free and the cell fixed, the tops by a climbing elastic band. The atom was also dropped on any of the usual sites that those lacked in r²SCAN+rVV10 itself. The path is the lowest over all those hops, which may be joined through copies by symmetry. Hops that looked far lower than the highest weren't climbed. No path was tried on which the atom stays behind in place of one of the sheet's, so a lower route may exist.", "lab_check": "The barriers are unchecked, as we found no measured one for a metal's passage through a known opening. Against related measurements, mostly on supported sheets or bulk crystals, r²SCAN+rVV10 missed two of our marks. Taking a top under the free atom's energy plus 0.3 eV as passable, it gave 4 of 5 reported outcomes (3 of them inferred with DFT's help), but not the only one that was blocked, Au at bilayer silica. For K on graphene it gave a binding 46% (0.46 eV) stronger, and a height just over 7% lower, than those on graphite, against marks of 25% and 7%. It met our marks on 6 bond lengths in graphene's holes (1.2% off on average; 4 are EXAFS fits of N-doped carbon powders) and on adatoms' sites and magnetism (5 of 6 right, but not Co's site).", "known_errors": "The search can miss a lower path or minimum. A second one, with other random starts and twice the effort, moved 5 of 58 random cases' barriers by over 0.1 eV: one down by 0.4 eV (53%), and four up by 8 to 14%. Another learned potential led DFT to a barrier over 0.1 eV lower in 2 of 27 (by 4 to 5%), and to such a deeper minimum in 1 of 28 (by 7% of its binding). Cells about twice as large moved 10 barriers by 0.05 eV on average (1.5% of their mean, but 45% of the smallest), and their binding energies by up to 7%, though the cases that depend most on the k-mesh weren't among them. In 4 cases VASP, on the same structures, differed by up to 0.02 eV in the barrier (at most 8%) and up to 0.13 eV in the binding energy (29% of that one).", "definitions": "A minimum counts if the guest has pulled none of the sheet's atoms from its place, or else only where no other was found. A landing is the lowest such one that an atom dropped from that side relaxed into, which can lie within the sheet, or at which the proposed paths stopped at over 0.5 Å from the middle on that side, if the way from there has the same top. A barrier is the path's top over that landing, so it leaves out the energy to get away again afterwards. The binding energy is the free atom's and the empty sheet's, less that of the deepest minimum that counts, which needn't lie on the path. A height is over the sheet's middle plane, as that lies about the atom. The solid metal is bcc Ta.", "empty_sheet": {"cell": "B36N36", "unstrained_lattice_constant_A": 2.499, "faces_are_alike": true, "widest_straight_channel_radius_to_the_nuclei_A": 1.53, "buckling_A": 0.0, "cell_moment_muB": {"r²SCAN+rVV10": 0.0, "HSE06+rVV10": 0.0, "rev-vdW-DF2": 0.0, "RPBE": 0.0}, "highest_filled_and_lowest_empty_level_from_the_upper_vacuum_eV": {"r²SCAN+rVV10": [-6.24, -1.36], "HSE06+rVV10": [-6.78, -1.17]}}, "free_atom_moment_muB": {"r²SCAN+rVV10": 3.0, "HSE06+rVV10": 3.0, "rev-vdW-DF2": 3.0, "RPBE": 3.0}, "outcome": "In r²SCAN+rVV10 the cell's moment is 3 μB at the upper landing and 1 at the top, so the barrier assumes that the spin changes freely on the way.", "energies": {"barrier_from_above_eV": {"r²SCAN+rVV10": 1.76, "HSE06+rVV10": 1.67, "rev-vdW-DF2": 1.9, "RPBE": 2.35}, "binding_energy_eV": {"r²SCAN+rVV10": 1.35, "HSE06+rVV10": 1.26, "rev-vdW-DF2": 1.21, "RPBE": 0.58}, "top_over_the_free_atom_eV": {"r²SCAN+rVV10": 0.4, "HSE06+rVV10": 0.41, "rev-vdW-DF2": 0.69, "RPBE": 1.77}, "deepest_minimum_over_the_solid_metal_eV": {"r²SCAN+rVV10": 6.95}, "top_over_the_solid_metal_eV": {"r²SCAN+rVV10": 8.71}}, "agreement": {"barrier_from_above": "The 4 functionals span 0.68 eV (39% of r²SCAN+rVV10's value), and agree on the sign.", "binding_energy": "The 4 functionals span 0.77 eV (57% of r²SCAN+rVV10's value), and agree on the sign.", "top_over_the_free_atom": "The 4 functionals span 1.37 eV (342% of r²SCAN+rVV10's value), and agree on the sign."}, "rates": {"about": "log₁₀ of the passages a second of an atom at the upper landing, by Arrhenius's law with an assumed, and not calculated, attempt frequency of 10¹³ per second. It leaves out getting away on the far side, and the atom's leaving by easier ways.", "at_100_C": {"r²SCAN+rVV10": -10.8, "HSE06+rVV10": -9.6, "rev-vdW-DF2": -12.7, "RPBE": -18.7, "spread_in_decades": 9.2}, "at_400_C": {"r²SCAN+rVV10": -0.2, "HSE06+rVV10": 0.5, "rev-vdW-DF2": -1.2, "RPBE": -4.6, "spread_in_decades": 5.1}}, "landing_from_above": {"height_A": 1.82, "nearest_neighbours_A": {"B": [2.2, 2.48, 2.48], "N": [2.39, 2.39, 2.44]}, "guest_hirshfeld_moment_muB": 2.47, "guest_bader_charge_e": 0.61, "largest_move_of_a_sheet_atom_A": 0.21, "cell_moment_muB": {"r²SCAN+rVV10": 3.0, "HSE06+rVV10": 3.0, "rev-vdW-DF2": 3.0, "RPBE": 3.0}, "highest_filled_and_lowest_empty_level_from_the_upper_vacuum_eV": {"r²SCAN+rVV10": [-4.15, -2.77], "HSE06+rVV10": [-4.45, -2.53]}}, "top_of_the_path": {"height_A": 0.07, "nearest_neighbours_A": {"N": [2.01, 2.01, 2.01], "B": [2.12, 2.19, 2.32]}, "guest_hirshfeld_moment_muB": 0.81, "guest_bader_charge_e": 1.86, "sheet_bonds_opened": ["B–N from 1.53 to 2.86 Å", "B–N from 1.53 to 2.63 Å", "B–N from 1.53 to 2.93 Å"], "largest_move_of_a_sheet_atom_A": 1.18, "cell_moment_muB": {"r²SCAN+rVV10": 1.0, "HSE06+rVV10": 1.0, "rev-vdW-DF2": 1.0, "RPBE": 1.0}, "highest_filled_and_lowest_empty_level_from_the_upper_vacuum_eV": {"r²SCAN+rVV10": [-4.18, -2.71], "HSE06+rVV10": [-4.54, -2.49]}, "energy_of_bending_the_sheet_alone_eV": 13.05}, "path": {"about": "From above to below, in r²SCAN+rVV10. Energies count from the landing from above, and the images' include the smearing's entropy.", "steps": [{"minimum_eV": 0.0, "height_A": 1.82, "nearest_neighbours_A": {"B": [2.2, 2.48, 2.48], "N": [2.39, 2.39, 2.44]}}, {"hop": "climbed", "top_eV": 0.75, "images_height_A": [1.82, 1.82, 1.59, 1.31, 1.16], "images_eV": [0.0, 0.05, 0.75, 0.53, 0.17], "images_cell_moment_muB": [3.0, 3.0, 1.0, 1.0, 1.0]}, {"minimum_eV": 0.17, "height_A": 1.16, "nearest_neighbours_A": {"N": [2.0, 2.05, 2.48], "B": [2.06, 2.15, 2.51]}}, {"hop": "climbed", "top_eV": 1.76, "images_height_A": [1.16, 0.82, 0.07, -0.51, -0.9, -1.1, -1.14, -1.16], "images_eV": [0.17, 0.96, 1.76, 1.52, 1.2, 0.85, 0.8, 0.17], "images_cell_moment_muB": [1.0, 1.0, 1.0, 1.0, 1.0, 1.0, 1.0, 1.0]}, {"minimum_eV": 0.17, "height_A": -1.16, "nearest_neighbours_A": {"N": [2.0, 2.05, 2.48], "B": [2.06, 2.15, 2.51]}}, {"hop": "a copy of another by symmetry", "top_eV": 0.75, "images_height_A": [-1.16, -1.31, -1.59, -1.82, -1.82], "images_eV": [0.17, 0.53, 0.75, 0.05, 0.0], "images_cell_moment_muB": [1.0, 1.0, 1.0, 3.0, 3.0]}, {"minimum_eV": 0.0, "height_A": -1.82, "nearest_neighbours_A": {"B": [2.2, 2.48, 2.48], "N": [2.39, 2.39, 2.44]}}], "higher_paths_tops_eV": [1.86]}, "structures": {"about": "Cartesian positions in Å, from r²SCAN+rVV10, of the guest and of 24 of the sheet's atoms about its way.", "cell": [[15.896, 0.0, 0.0], [-7.948, 13.767, 0.0], [0.0, 0.0, 14.0]], "empty": ["B 0.00 1.53 0.00", "N 1.32 0.76 0.00", "B -1.32 3.82 0.00", "N 0.00 3.06 0.00", "B 2.65 -3.06 0.00", "B 1.32 -0.76 0.00", "N 2.65 -1.53 0.00", "B 2.65 1.53 0.00", "N 3.97 0.76 0.00", "B 1.32 3.82 0.00", "N 2.65 3.06 0.00", "B 3.97 -0.76 0.00", "N -3.97 0.76 0.00", "B -2.65 -3.06 0.00", "N -1.32 -3.82 0.00", "B -3.97 -0.76 0.00", "N -2.65 -1.53 0.00", "B -2.65 1.53 0.00", "N -1.32 0.76 0.00", "N -2.65 3.06 0.00", "B 0.00 -3.06 0.00", "N 1.32 -3.82 0.00", "B -1.32 -0.76 0.00", "N 0.00 -1.53 0.00"], "landing_from_above": ["Ta 0.09 -0.05 1.83", "B 0.02 1.58 -0.04", "N 1.32 0.81 -0.03", "B -1.33 3.84 -0.01", "N 0.00 3.10 -0.03", "B 2.67 -3.06 0.01", "B 1.37 -0.79 0.21", "N 2.70 -1.56 0.02", "B 2.67 1.55 0.00", "N 3.98 0.77 0.01", "B 1.33 3.85 -0.02", "N 2.66 3.07 -0.01", "B 3.99 -0.78 0.01", "N -3.98 0.77 0.01", "B -2.67 -3.07 -0.02", "N -1.33 -3.84 -0.01", "B -3.99 -0.77 -0.01", "N -2.68 -1.55 -0.03", "B -2.67 1.54 0.02", "N -1.32 0.76 0.02", "N -2.65 3.06 0.01", "B -0.01 -3.09 0.00", "N 1.32 -3.83 0.01", "B -1.36 -0.81 -0.04", "N -0.04 -1.55 -0.03"], "top_of_the_path": ["Ta 0.25 0.16 0.13", "B 0.22 2.13 -0.84", "N 2.00 0.74 0.92", "B -1.42 3.90 -0.08", "N 0.02 3.31 -0.23", "B 2.71 -3.05 0.16", "B 1.99 -0.70 0.98", "N 2.98 -1.58 0.44", "B 2.97 1.58 0.34", "N 4.21 0.79 0.09", "B 1.44 3.93 0.00", "N 2.75 3.11 0.08", "B 4.20 -0.77 0.17", "N -4.14 0.72 -0.09", "B -2.81 -3.18 -0.07", "N -1.44 -3.90 -0.05", "B -4.17 -0.84 -0.08", "N -2.96 -1.69 -0.12", "B -2.83 1.44 -0.09", "N -1.72 0.52 -0.09", "N -2.69 3.05 -0.07", "B -0.16 -3.08 -0.11", "N 1.29 -3.77 0.03", "B -1.74 -0.98 -0.24", "N -0.44 -1.67 -0.36"]}, "run_times": ["relaxation with r²SCAN+rVV10 in our DFT code (2 atoms): 4 s on 8 vCPUs (AMD EPYC).", "starting structures, relaxed by the learned potential PET-MAD-S 1.6 (72 atoms): 60 s on 4 vCPUs (AMD EPYC).", "r²SCAN+rVV10 relaxations in our DFT code, with searches for lower electronic states, 13 runs (72 to 73 atoms): 38 to 1,266 s each on 16 vCPUs (AMD EPYC, AMD EPYC 9755, Intel Xeon).", "a search for resting places and paths, by the learned potential PET-MAD-S 1.6 (73 atoms): 1,084 s on 8 vCPUs (AMD EPYC).", "r²SCAN+rVV10 climbing elastic band in our DFT code, with a search for lower electronic states at its top, 7 runs (73 atoms): 577 to 1,062 s each on 16 vCPUs (AMD EPYC, AMD EPYC 9755, Intel Xeon).", "single points in our DFT code, with searches for lower electronic states, by r²SCAN+rVV10, rev-vdW-DF2, RPBE, 4 runs (1 to 73 atoms): 72 to 359 s each on 16 vCPUs (AMD EPYC, AMD EPYC 9755, Intel Xeon).", "HSE06+rVV10 single point in our DFT code, started from r²SCAN+rVV10's, with searches for lower electronic states, 2 runs (73 atoms): 24 to 32 s each on one H100.", "single points in our DFT code, with searches for lower electronic states, by r²SCAN+rVV10 (72 atoms): 109 s on 16 vCPUs (Intel Xeon).", "HSE06+rVV10 single point in our DFT code, started from r²SCAN+rVV10's, with searches for lower electronic states, 2 runs (1 to 72 atoms): 21 to 25 s each on one H200.", "r²SCAN+rVV10 relaxation of the solid metal in our DFT code (1 atoms): 22 s on 8 vCPUs (AMD EPYC)."]}